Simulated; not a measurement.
{"formula": "TaC2H6SeCl5", "space_group": "Cmc2_1", "property": "refractive index and optical absorption", "method": {"name": "r²SCAN+rVV10 by independent particles, moved to HSE06's gap, without excitons, local fields, phonons or spin–orbit coupling", "program": "dft", "known_error": "In our tests on three crystals of molecules or rare-gas atoms the refractive index was 6 to 9% too high, partly because their relaxed cells are denser than the measured ones."}, "notes": ["The onsets rest on HSE06's gap, which is too narrow in such crystals, and leave out excitons, which lower a real edge and so take back much of that error, or reverse it. In our two tests, that gap lay 0.3 and 0.4 eV above the measured edge of absorption.", "The remaining notes are on the crystal's structure and ground state.", "In a crystal of molecules, the gap in r²SCAN+rVV10 was typically 35 to 45% narrower than by G₀W₀ in our tests."], "caution": "Some of these results are doubtful; see the notes after them.", "values": {"refractive_index_at_long_wavelengths": 1.92, "electronic_permittivity": 3.67, "refractive_index_at_589_nm": 1.99, "refractive_index_at_589_nm_by_polarisation": {"along a": 2.03, "along b": 1.95, "along c": 2.0}, "birefringence_at_long_wavelengths": 0.065, "birefringence_at_589_nm": 0.079, "abbe_number": 14, "onset_of_direct_absorption_at_1_per_μm_eV": 3.29, "onset_above_band_gap_eV": 0.06, "onset_of_direct_absorption_at_10_per_μm_eV": 3.4, "direct_absorption_at_589_nm_per_μm": 0, "efficiency_of_an_ideal_solar_cell_0.5_μm_thick_by_direct_absorption_percent": 2.2}, "structure": {"cell": {"a": 7.995, "b": 11.837, "c": 10.759}, "sites": [["Ta", "4a", 0, 0.2072, 0], ["C", "8b", 0.1803, 0.4459, 0.1929], ["H", "8b", 0.1723, 0.4709, 0.7352], ["H", "8b", 0.1639, 0.3788, 0.261], ["H", "8b", 0.2023, 0.0639, 0.6433], ["Se", "4a", 0, 0.4359, 0.0716], ["Cl", "4a", 0, 0.0193, 0.9454], ["Cl", "4a", 0, 0.1736, 0.2131], ["Cl", "4a", 0, 0.277, 0.7966], ["Cl", "8b", 0.2115, 0.269, 0.5032]], "relaxed_in": "r²SCAN+rVV10", "starting_structure": "a calculated one from the Materials Project"}, "ground_state": {"method": "r²SCAN+rVV10", "program": "dft", "energy_above_hull_meV_per_atom": 19, "magnetic_order": "none"}, "notes_on_the_results": {"notes": ["Every transition is moved up by 0.74 eV, which makes the least direct gap 3.23 eV, as in HSE06. That is also its band gap.", "The transition across r²SCAN+rVV10's least direct gap, at Γ, is weak: its Kane energy 2|p|²/m is 0.05 eV, as a mean over polarisations (0.00 along a, 0.15 along b and 0.00 along c). The first transition at that point whose mean Kane energy is 1 eV or more lies 1.20 eV higher.", "The polarisations' onsets lie close together: their spread, from where one reaches 1 per μm to where all do, is 0.07 eV.", "Up to 10 eV, the mean ε₂, smoothed by 0.1 eV, has peaks of 1.7 at 3.5 eV, 6.4 at 4.9 eV and 5.4 at 6.0 eV.", "Spin–orbit coupling, which is left out, narrows the least direct gap by 0.09 eV, and may move the onsets by as much."]}, "run_times": {"this_property": ["HSE06 single point with band energies (30 atoms, 24 k-points, bands at 2 k-points): 27 s on 32 vCPUs (AMD EPYC).", "r²SCAN+rVV10 single point with independent-particle optics (30 atoms, 48 k-points, 191 bands, k·p interpolation between the k-points): 40 s on 16 vCPUs (AMD EPYC).", "r²SCAN+rVV10 single point with independent-particle optics (30 atoms, 48 k-points, 1 k-point for the optics, 56 empty bands): 33 s on 16 vCPUs (AMD EPYC).", "Together these used 34 vCPU-minutes."]}}